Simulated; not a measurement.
{"formula": "FePd3", "space_group": "Pm-3m", "property": "relaxed structure and ground state", "method": {"name": "PBE", "program": "VASP 6.6.1", "in_general": "The crystal is relaxed with density functional theory in VASP, a plane-wave PAW code, using PBE, a GGA functional, with spin. DFT starts from a learned potential's guess (PET-MAD or PET-OMat) where that lies near the starting structure, and from the starting structure too where the guess goes far. A few collinear magnetic orders are tried wherever a moment survives, and the relaxation keeps the starting symmetry unless such an order lowers it. All this is at 0 K, for perfectly ordered crystals, without zero-point energy, spin–orbit coupling, a Hubbard U or long-range dispersion forces. VASP gives the energies, forces and stresses, and our own optimiser moves the atoms and the cell, with the stress corrected for the finite cutoff."}, "structure": {"cell": {"a": 3.89}, "sites": [["Fe", "1a", 0, 0, 0], ["Pd", "3c", 0, 0.5, 0.5]], "relaxed_in": "PBE", "starting_structure": "a calculated one from the Materials Project", "before_relaxation": {"space_group": "Pm-3m", "cell": {"a": 3.865}, "sites": [["Fe", "1a", 0, 0, 0], ["Pd", "3c", 0, 0.5, 0.5]]}}, "values": {"volume_Å3_per_atom": 14.71, "density_g_per_cm3": 10.58, "formation_energy_eV_per_atom": -0.103, "band_gap_eV": 0.0, "magnetic_order": "ferromagnetic", "net_spin_moment_μB_per_formula_unit": 4.31, "largest_atomic_spin_moment_μB": 3.34}, "notes_on_the_results": {"notes": ["Relaxed FePd₃: space group Pm-3m, 4 atoms in the primitive cell, 14.71 Å³ per atom, 10.58 g/cm³", "Neighbours: Fe has 12 Pd at 2.75 Å [cuboctahedron]. Pd has 4 Fe at 2.75 Å and 8 Pd at 2.75 Å [cuboctahedron]. The shortest Fe–Fe distance is 3.89 Å.", "Formation energy: −0.103 eV per atom, from ferromagnetic bcc Fe (space group Im-3m) and fcc Pd (space group Fm-3m, ferromagnetic in PBE, unlike the real metal).", "Magnetism: ferromagnetic, with a net moment of 4.31 μB per formula unit (μ₀M = 0.854 T). The moments within atomic spheres, whose radii are about 0.4 of each atom's shortest bond and so grow with it, are Fe 3.34, Pd 0.35 μB.", "This is the lowest state found from seven collinear starts. On the structure relaxed from parallel spins, rougher runs with fewer k-points give the states these energies in meV per Fe, by the share of Fe–Fe pairs that are opposed: parallel, 0; 1/3 at 3.89 Å, +27; 1/6 at 3.89 Å, +58; 2/3 at 3.89 Å, +65; all at 3.89 Å, +115. With each relaxed and with the full k-points, the best other state lies 58 meV per Fe higher. The list leaves out the state without moments, which lies at +1455.", "Band gap (PBE): none, so it is a metal. The density of states at the Fermi level, averaged over about 0.1 eV, is 0.67 per eV per atom. Its spin polarisation is 50%, in favour of the minority spin."]}, "run_times": {"this_calculation": ["VASP, PBE single point, 12 runs: from 15 s (4 atoms, 5×5×5 k-mesh, spin-polarised, light settings) to 6.6 min (8 atoms, 384 k-points, spin-polarised) on 16 vCPUs, summing to 19 min.", "VASP, PBE single point (16 atoms, 128 k-points, spin-polarised, light settings): 6.3 min on 32 vCPUs (Intel Xeon).", "The learned potential PET-OMat, finite-difference Hessian to precondition DFT's relaxation, 3 runs: from 9 s (8 atoms) to 11 s (4 atoms) on 4 vCPUs (AMD EPYC), summing to 30 s.", "VASP, PBE relaxation, 4 runs (spin-polarised): from 68 s (4 atoms, 500 k-points, 3 steps) to 7.2 min (8 atoms, 192 k-points, 2 steps) on 16 vCPUs, summing to 17 min.", "VASP, PBE single point with band energies (4 atoms, 2,048 k-points, bands at 85 k-points, spin-polarised): 66 s on 16 vCPUs (AMD EPYC).", "Together these used 13 vCPU-hours."]}}